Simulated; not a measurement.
{"material": "P6₃/mmc VP(10-10) on C2/m CuAl(001)", "family": "joints between two conductors", "design": {"substrate": "CuAl", "film": "VP", "fit": 1}, "method": "One abrupt interface between two stoichiometric slabs in vacuum, at 0 K, with the film strained to the substrate. Indices are on the axes of each space group's standard setting. Each crystal was relaxed beforehand in r²SCAN+rVV10 in VASP. The learned potential PET-MAD ranked its faces and endings, and with D3 chose the arrangement, and but for magnetic metals and some other magnets set the film's thinning and inner displacements and each slab's far face, which DFT holds as they are. r²SCAN+rVV10 in our DFT code (PAW, 480 eV, dipole correction) relaxed up to 6 Å on each side of the interface, and the same atoms of each slab alone, for up to three pairs of endings. The values are those of the pair with the highest work of separation less the cost of its two cuts, which is the potential's less what the bare slabs gain in DFT.", "check_against_measurements": {"summary": "The works were compared with published values for 30 pairs. The 6 pairs of solid elements, whose values rest on estimated surface energies, were 0.27 J/m² off (root mean square), but the 24 of a metal on a carbide, nitride or boride, mostly measured as liquid drops and then raised by 28% (the median by which the solid metals' calculated surface energies exceed their liquids' measured surface tensions), were 1.3 J/m² too high on average, and their differences hardly beat predicting none (1.15 against 1.26 J/m²). The work functions of 41 faces, nearly all of elements, were 0.31 eV off, and 0.11 eV too low on average. Works between other compounds, and the distance, are unchecked. About a fifth of the library was added after this comparison: most of its magnets, ordered alloys and semimetals, every crystal of over 24 atoms, and those with Pr, Nd or a noble gas.", "properties": {"work of separation": {"bar": "missed, with an error in a change of 1.18 J/m², against a bar of 0.45 and 1.44 for predicting no change", "least_change_taken_as_resolved": "1.45 J/m²"}, "contact potential": {"bar": "missed, with an error in a change of 0.41 eV, against a bar of 0.30 and 0.82 for predicting no change", "least_change_taken_as_resolved": "0.45 eV"}}}, "warnings": ["Nothing tests how far the two crystals would react in time, or whether this interface could be grown. Other faces, endings or oxygen contents can give very different values."], "substrate": {"formula": "CuAl", "space_group": "C2/m", "lattice_lengths_A": [11.932, 4.062, 6.834], "face": "(001)", "cells_in_the_ending": 1, "outer_planes_before_relaxing": "Cu₂, Al₂ at 1.4 Å, Al at 1.7 Å, Cu₂ at 3.0 Å", "on_the_relaxed_bare_face": "each element's outermost atom lies at a depth of 0.0 Å for Cu and 1.1 Å for Al", "bare_work_function_eV": 4.47}, "film": {"formula": "VP", "space_group": "P6_3/mmc", "lattice_lengths_A": [3.137, 3.137, 6.195], "face": "(10-10)", "cells_in_the_ending": 1, "outer_planes_before_relaxing": "P, V₂ at 0.9 Å, P at 1.8 Å, P at 2.7 Å", "on_the_relaxed_bare_face": "each element's outermost atom lies at a depth of 0.0 Å for P and 1.1 Å for V", "note": "The lattice lengths are the unstrained crystal's, and the bare levels the strained film's.", "bare_work_function_eV": 4.96}, "fit": "4 cells of VP(10-10) on 3 of CuAl(001), with [2-423] along [1-30], in 72.7 Å² and 170 atoms; the film is strained by −2.9% and −3.7% in the plane and +3.2% along its normal", "values": {"work_of_separation_J_per_m2": 2.33, "shortest_distance_across_A": 2.34, "contact_potential_eV": 0.49}, "standard_errors": {}, "definitions": {"work_of_separation_J_per_m2": "The energy to part the interface into two relaxed slabs, with the film still strained.", "shortest_distance_across_A": "The shortest distance between an atom of the substrate and one of the film.", "contact_potential_eV": "The film's work function less the substrate's, on the bare faces that join."}, "search": ["the learned potential PET-MAD, with D3's dispersion, relaxed 30 placings of 3 pairs of endings, and has a work of separation of 2.66 J/m² for this one", "CuAl ends, before relaxing and in one cell of its face, in Cu₂, Al₂ at 1.4 Å, Al at 1.7 Å, Cu₂ at 3.0 Å", "VP ends, before relaxing and in one cell of its face, in P, V₂ at 0.9 Å, P at 1.8 Å, P at 2.7 Å"], "other_endings": ["in the same DFT with CuAl ending in Cu₂, CuAl₂ at 1.3 Å, Cu₂ at 2.7 Å, which ranks 0.16 J/m² behind: contact potential +0.15 eV and work of separation 2.29 J/m², with a bare work function of 4.81 eV for CuAl and P–Cu nearest across (its joined cell's furthest atom, of P, moved 0.29 Å)", "in the same DFT with CuAl ending in CuAl₂, Cu₂ at 1.3 Å, Al₂ at 2.7 Å, which ranks 0.52 J/m² behind: contact potential +0.95 eV and work of separation 1.81 J/m², with a bare work function of 4.01 eV for CuAl and P–Al nearest across (its joined cell's furthest atom, of Al, moved 0.30 Å)"], "bonding": "shortest distance across 2.34 Å (P–Cu, the film's atom first); contacts within 1.17 times their covalent radii and 0.7 Å of both atoms' shortest: P–Cu 9.6 per nm² at 2.34–2.80 Å, P–Al 5.5 per nm² at 2.38–2.54 Å, V–Cu 24.8 per nm² at 2.55–3.19 Å, V–Al 2.8 per nm² at 2.81 Å", "structure": {"cell_A": [[6.093, 5.966, 0.0], [-6.093, 5.966, 0.0], [0.0, 0.0, 43.2]], "symbols": "Al Cu Al Cu Cu Al Al Al Cu Cu Al Cu Al Cu Cu Al Al Al Cu Cu Al Cu Al Cu Cu Al Al Al Cu Cu Al Cu Al Cu Cu Al Al Al Cu Cu Al Cu Al Cu Cu Al Al Al Cu Cu Al Cu Al Cu Cu Al Al Al Cu Cu Al Cu Al Cu Cu Al Al Al Cu Cu Al Cu Al Cu Cu Al Al Al Cu Cu Al Cu Al Cu Cu Al Al Al Cu Cu P V V P P V V P P V V P P V V P P V V P P V V P P V V P P V V P P V V P P V V P P V V P P V V P P V V P P V V P P V V P P V V P P V V P P V V P P V V P P V V P", "substrate_atoms": 90, "positions_from_the_learned_potential_A": [[-0.01, 7.65, 6.83], [2.02, 6.26, 6.83], [-4.07, 4.88, 6.97], [2.03, 8.46, 7.98], [-0.0, 10.0, 8.03], [2.03, 6.15, 9.32], [-0.0, 8.17, 9.57], [-4.07, 4.18, 9.81], [-0.0, 6.29, 11.03], [2.03, 7.9, 11.06], [-0.0, 11.54, 12.32], [-4.06, 4.13, 12.34], [0.0, 8.65, 12.37], [0.0, 6.32, 13.62], [2.03, 7.95, 13.69], [-4.06, 4.07, 14.93], [2.03, 6.08, 15.15], [-0.0, 8.09, 15.36], [-0.0, 10.17, 16.61], [-4.06, 5.84, 16.67], [2.03, 9.45, 17.96], [-0.0, 8.02, 17.9], [2.05, 6.59, 17.95], [0.0, 10.22, 19.22], [-4.11, 5.81, 19.27], [-0.0, 7.94, 20.4], [1.57, 10.12, 21.17], [2.13, 6.14, 20.72], [2.31, 8.0, 22.17], [-0.0, 8.65, 22.7], [-4.07, 7.65, 6.83], [-2.04, 6.26, 6.83], [4.06, 4.88, 6.97], [-2.04, 8.46, 7.98], [2.03, 4.04, 8.03], [-2.03, 6.15, 9.32], [2.03, 2.21, 9.57], [4.06, 4.18, 9.81], [-4.06, 6.29, 11.03], [-2.03, 7.9, 11.06], [2.03, 5.57, 12.32], [4.06, 4.13, 12.34], [2.03, 2.68, 12.37], [-4.06, 6.32, 13.62], [-2.03, 7.95, 13.69], [4.06, 4.07, 14.93], [-2.03, 6.08, 15.15], [2.03, 2.12, 15.36], [2.03, 4.2, 16.61], [4.06, 5.84, 16.67], [-2.03, 9.45, 17.95], [2.03, 2.08, 17.93], [-2.05, 6.59, 17.95], [2.02, 4.26, 19.26], [4.11, 5.81, 19.27], [1.99, 2.08, 20.43], [-1.58, 10.11, 21.15], [-2.13, 6.14, 20.73], [-2.31, 8.0, 22.17], [2.25, 3.89, 21.97], [4.06, 7.65, 6.83], [-0.01, 0.29, 6.83], [-0.01, 4.88, 6.97], [-0.0, 2.49, 7.98], [-2.04, 4.04, 8.03], [-0.0, 0.19, 9.32], [-2.03, 2.21, 9.57], [-0.0, 4.18, 9.81], [4.06, 6.29, 11.03], [-0.0, 1.93, 11.06], [-2.03, 5.57, 12.32], [-0.0, 4.13, 12.34], [-2.03, 2.68, 12.37], [4.06, 6.32, 13.62], [-0.0, 1.99, 13.69], [-0.0, 4.07, 14.93], [-0.0, 0.11, 15.15], [-2.03, 2.12, 15.36], [-2.03, 4.2, 16.61], [-0.0, 5.84, 16.67], [0.0, 3.5, 17.97], [-2.03, 2.08, 17.93], [0.0, 0.64, 17.89], [-2.02, 4.26, 19.26], [-0.0, 5.84, 19.21], [-2.0, 2.08, 20.43], [0.0, 4.4, 21.14], [-0.0, 0.38, 20.67], [-0.0, 2.29, 22.29], [-2.25, 3.9, 21.96], [3.05, 8.74, 36.37], [4.57, 7.32, 35.23], [-1.52, 4.18, 35.23], [-3.05, 5.75, 34.44], [-1.52, 2.77, 33.44], [3.05, 7.23, 32.54], [-3.04, 4.28, 32.54], [-4.57, 5.75, 31.58], [3.05, 8.74, 30.72], [4.57, 7.25, 29.76], [-1.52, 4.26, 29.76], [-3.04, 5.75, 28.79], [-1.52, 2.75, 27.93], [3.05, 7.25, 26.97], [-3.04, 4.25, 26.99], [-4.55, 5.73, 25.95], [3.05, 8.76, 25.13], [4.48, 7.21, 24.2], [-1.46, 4.31, 24.36], [-2.85, 5.83, 23.14], [0.0, 2.77, 36.37], [-4.57, 7.32, 35.23], [1.52, 4.18, 35.23], [0.0, 5.75, 34.44], [1.53, 2.77, 33.44], [0.0, 1.26, 32.54], [0.0, 4.28, 32.54], [-1.52, 5.75, 31.58], [0.0, 2.77, 30.72], [-4.57, 7.25, 29.76], [1.53, 4.26, 29.76], [0.0, 5.75, 28.79], [1.52, 2.75, 27.93], [0.0, 1.25, 26.95], [0.0, 4.21, 26.99], [-1.5, 5.74, 26.13], [0.0, 2.7, 25.09], [-4.48, 7.21, 24.2], [1.46, 4.31, 24.37], [-0.0, 5.82, 23.23], [0.0, 8.74, 36.37], [1.52, 7.32, 35.23], [1.52, 10.15, 35.23], [0.0, 11.72, 34.44], [1.53, 8.74, 33.44], [0.0, 7.23, 32.54], [0.0, 10.24, 32.54], [4.57, 5.75, 31.58], [0.0, 8.74, 30.72], [1.53, 7.25, 29.76], [1.53, 10.23, 29.76], [0.0, 11.72, 28.79], [1.53, 8.75, 27.93], [0.0, 7.29, 26.99], [0.0, 10.26, 26.99], [4.55, 5.73, 25.95], [-0.0, 8.85, 25.11], [1.46, 7.22, 24.45], [1.62, 10.25, 24.04], [-0.0, 11.74, 23.01], [-3.05, 8.74, 36.37], [-1.52, 7.32, 35.23], [-1.52, 10.15, 35.23], [3.05, 5.75, 34.44], [-1.52, 8.74, 33.44], [-3.05, 7.23, 32.54], [3.05, 4.28, 32.54], [1.53, 5.75, 31.58], [-3.04, 8.74, 30.72], [-1.52, 7.25, 29.76], [-1.52, 10.23, 29.76], [3.05, 5.75, 28.79], [-1.52, 8.75, 27.93], [-3.04, 7.25, 26.97], [3.05, 4.25, 26.99], [1.51, 5.74, 26.13], [-3.05, 8.76, 25.13], [-1.46, 7.22, 24.45], [-1.63, 10.25, 24.04], [2.84, 5.84, 23.14]], "relaxed_positions_A": [[-0.01, 7.65, 6.83], [2.02, 6.26, 6.83], [-4.07, 4.88, 6.97], [2.03, 8.46, 7.98], [-0.0, 10.0, 8.03], [2.03, 6.15, 9.32], [-0.0, 8.17, 9.57], [-4.07, 4.18, 9.81], [-0.0, 6.29, 11.03], [2.03, 7.9, 11.06], [0.0, 11.54, 12.32], [-4.06, 4.13, 12.34], [0.0, 8.65, 12.37], [0.0, 6.32, 13.62], [2.03, 7.95, 13.69], [-4.06, 4.07, 14.93], [2.03, 6.08, 15.15], [0.0, 8.09, 15.36], [0.0, 10.17, 16.61], [-4.06, 5.84, 16.67], [2.03, 9.49, 17.98], [0.0, 8.03, 17.92], [2.05, 6.57, 17.96], [-0.0, 10.19, 19.27], [-4.11, 5.82, 19.31], [0.0, 7.96, 20.48], [1.56, 10.15, 21.25], [2.12, 6.14, 20.77], [2.29, 8.02, 22.2], [-0.0, 8.67, 22.79], [-4.07, 7.65, 6.83], [-2.04, 6.26, 6.83], [4.06, 4.88, 6.97], [-2.04, 8.46, 7.98], [2.03, 4.04, 8.03], [-2.03, 6.15, 9.32], [2.03, 2.21, 9.57], [4.06, 4.18, 9.81], [-4.06, 6.29, 11.03], [-2.03, 7.9, 11.06], [2.03, 5.57, 12.32], [4.06, 4.13, 12.34], [2.03, 2.68, 12.37], [-4.06, 6.32, 13.62], [-2.03, 7.95, 13.69], [4.06, 4.07, 14.93], [-2.03, 6.08, 15.15], [2.03, 2.12, 15.36], [2.03, 4.2, 16.61], [4.06, 5.84, 16.67], [-2.03, 9.49, 17.98], [2.03, 2.08, 17.94], [-2.05, 6.57, 17.96], [2.03, 4.25, 19.28], [4.11, 5.82, 19.31], [1.99, 2.09, 20.48], [-1.56, 10.15, 21.25], [-2.12, 6.14, 20.77], [-2.29, 8.02, 22.2], [2.24, 3.9, 22.01], [4.06, 7.65, 6.83], [-0.01, 0.29, 6.83], [-0.01, 4.88, 6.97], [-0.0, 2.49, 7.98], [-2.04, 4.04, 8.03], [-0.0, 0.19, 9.32], [-2.03, 2.21, 9.57], [-0.0, 4.18, 9.81], [4.06, 6.29, 11.03], [-0.0, 1.93, 11.06], [-2.03, 5.57, 12.32], [0.0, 4.13, 12.34], [-2.03, 2.68, 12.37], [4.06, 6.32, 13.62], [0.0, 1.99, 13.69], [0.0, 4.07, 14.93], [0.0, 0.11, 15.15], [-2.03, 2.12, 15.36], [-2.03, 4.2, 16.61], [0.0, 5.84, 16.67], [0.0, 3.55, 18.0], [-2.03, 2.08, 17.94], [-0.0, 0.62, 17.9], [-2.03, 4.25, 19.28], [0.0, 5.87, 19.25], [-1.99, 2.09, 20.48], [-0.0, 4.44, 21.22], [-0.0, 0.38, 20.72], [-0.0, 2.33, 22.37], [-2.24, 3.9, 22.01], [3.04, 8.74, 36.5], [4.57, 7.33, 35.36], [-1.53, 4.19, 35.36], [-3.05, 5.76, 34.57], [-1.52, 2.78, 33.57], [3.05, 7.24, 32.67], [-3.05, 4.28, 32.67], [-4.57, 5.76, 31.71], [3.05, 8.74, 30.85], [4.57, 7.25, 29.89], [-1.52, 4.27, 29.89], [-3.05, 5.76, 28.92], [-1.51, 2.74, 28.04], [3.05, 7.25, 27.05], [-3.02, 4.26, 27.07], [-4.55, 5.72, 26.04], [3.06, 8.76, 25.2], [4.47, 7.19, 24.26], [-1.44, 4.31, 24.41], [-2.83, 5.83, 23.18], [-0.0, 2.78, 36.5], [-4.57, 7.33, 35.36], [1.52, 4.19, 35.36], [-0.0, 5.76, 34.57], [1.52, 2.78, 33.57], [-0.0, 1.27, 32.67], [-0.0, 4.28, 32.67], [-1.52, 5.76, 31.71], [0.0, 2.78, 30.85], [-4.57, 7.25, 29.89], [1.52, 4.27, 29.89], [0.0, 5.76, 28.92], [1.51, 2.74, 28.04], [0.0, 1.24, 27.01], [0.0, 4.22, 27.08], [-1.5, 5.75, 26.19], [0.0, 2.69, 25.14], [-4.47, 7.19, 24.26], [1.44, 4.31, 24.41], [-0.0, 5.82, 23.29], [-0.0, 8.74, 36.5], [1.52, 7.33, 35.36], [1.52, 10.15, 35.36], [-0.0, 11.73, 34.57], [1.52, 8.74, 33.57], [-0.0, 7.24, 32.67], [-0.0, 10.25, 32.67], [4.57, 5.76, 31.71], [0.0, 8.74, 30.85], [1.52, 7.25, 29.89], [1.52, 10.24, 29.89], [0.0, 11.73, 28.92], [1.54, 8.77, 28.04], [0.0, 7.3, 27.07], [0.0, 10.26, 27.12], [4.55, 5.72, 26.04], [-0.0, 8.87, 25.2], [1.46, 7.25, 24.48], [1.67, 10.26, 24.06], [0.0, 11.7, 23.03], [-3.05, 8.74, 36.5], [-1.53, 7.33, 35.36], [-1.53, 10.15, 35.36], [3.04, 5.76, 34.57], [-1.52, 8.74, 33.57], [-3.05, 7.24, 32.67], [3.05, 4.28, 32.67], [1.52, 5.76, 31.71], [-3.05, 8.74, 30.85], [-1.52, 7.25, 29.89], [-1.52, 10.24, 29.89], [3.05, 5.76, 28.92], [-1.54, 8.77, 28.04], [-3.05, 7.25, 27.05], [3.02, 4.26, 27.07], [1.5, 5.75, 26.19], [-3.06, 8.76, 25.2], [-1.46, 7.25, 24.48], [-1.67, 10.26, 24.05], [2.83, 5.83, 23.18]], "largest_force_eV_per_A": 0.04}, "run_times": ["structure search with the learned potential PET-MAD and D3 (170 atoms): 333 s on 16 vCPUs (AMD EPYC).", "r²SCAN+rVV10 relaxation of a slab in our DFT code, 7 runs (80 to 170 atoms): 81 to 522 s each on 16 vCPUs (AMD EPYC, Intel Xeon).", "r²SCAN+rVV10 single point of a slab in our DFT code, 7 runs (80 to 170 atoms): 75 to 667 s each on 16 vCPUs (AMD EPYC, Intel Xeon)."]}